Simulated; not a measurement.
{"formula": "C4H10Bi", "space_group": "P2_1/c", "property": "point defect", "of": {"defect": "H vacancy", "site_is_one_of": [["H", "4e", 0.0193, 0.1924, 0.3415], ["H", "4e", 0.0811, 0.7365, 0.476], ["H", "4e", 0.0984, 0.5265, 0.8175], ["H", "4e", 0.1003, 0.4972, 0.4318], ["H", "4e", 0.1549, 0.0428, 0.5988], ["H", "4e", 0.1938, 0.1881, 0.3109], ["H", "4e", 0.2023, 0.5802, 0.6185], ["H", "4e", 0.264, 0.2439, 0.5886], ["H", "4e", 0.2654, 0.7175, 0.3409], ["H", "4e", 0.3834, 0.5529, 0.4781]]}, "method": {"name": "r²SCAN+rVV10 supercell at one k-point, searched from several starting structures in PBEsol, corrected for its size, and set against HSE06's band edges", "program": "VASP 6.6.1, with our DFT code for the band edges and the permittivity, and pydefect 0.10.1 for the correction"}, "notes": ["The remaining notes are on the crystal's structure and ground state.", "Without spin–orbit coupling, the gap in r²SCAN+rVV10 of a compound of Pb, Bi or Po can be far wider than the real one, as it is in PbTe and Bi₂Te₃.", "With spin–orbit coupling a gap in r²SCAN+rVV10 is usually too narrow, so it needn't be nearer the real one than the gap without."], "caution": "Some of these results are doubtful; see the notes after them.", "values": {"stable_charges": null, "transition_levels": null, "formation_energy_with_fermi_level_at_valence_band_top_eV": null, "formation_energy_with_fermi_level_in_mid_gap_eV": null}, "structure": {"cell": {"a": 9.316, "b": 7.007, "c": 9.564, "beta": 113.25}, "sites": [["C", "4e", 0.1294, 0.1148, 0.3689], ["C", "4e", 0.1646, 0.6192, 0.4985], ["C", "4e", 0.223, 0.1039, 0.5392], ["C", "4e", 0.3022, 0.672, 0.4592], ["Bi", "4e", 0.4423, 0.5838, 0.1135], ["H", "4e", 0.0193, 0.1924, 0.3415], ["H", "4e", 0.0811, 0.7365, 0.476], ["H", "4e", 0.0984, 0.5265, 0.8175], ["H", "4e", 0.1003, 0.4972, 0.4318], ["H", "4e", 0.1549, 0.0428, 0.5988], ["H", "4e", 0.1938, 0.1881, 0.3109], ["H", "4e", 0.2023, 0.5802, 0.6185], ["H", "4e", 0.264, 0.2439, 0.5886], ["H", "4e", 0.2654, 0.7175, 0.3409], ["H", "4e", 0.3834, 0.5529, 0.4781]], "relaxed_in": "r²SCAN+rVV10", "starting_structure": "a measured one from the Crystallography Open Database"}, "ground_state": {"method": "r²SCAN+rVV10", "program": "our DFT code", "energy_above_hull_meV_per_atom": 133, "magnetic_order": "none"}, "notes_on_the_results": {"notes": ["Charges from +3 to −1 were calculated, in a supercell of 120 atoms whose images lie 10.4 Å apart. There, at one mean-value k-point, away from Γ, VASP relaxed seven defect structures with PBEsol, and then, with r²SCAN+rVV10, the best at each charge that the defect held. A relaxation stops, often at its first step in the second functional, once it is predicted to gain under 4 meV more in the first or 8 meV in the second, and that gain is counted. One that runs out of steps may have up to 50 meV left. The size correction (after Kumagai and Oba) uses a static permittivity of 3.4 to 3.8 by axis. Of the ten sites that H has, only three were calculated.", "The band edges are HSE06's, by our DFT code, 3.2 eV apart. Aligned by the mean electrostatic potential, HSE06's valence-band top lies 0.22 eV below r²SCAN+rVV10's, and its conduction-band bottom 0.26 eV above r²SCAN+rVV10's, whose gap is 2.73 eV with the supercell's settings. These values leave out spin–orbit coupling, which narrows the ground state's gap by 0.28 eV. Unless it is said below, a deep level stays put while those edges move, so its depth changes by that edge's shift.", "The defect's levels aren't settled, since at a charge of +3 and 0 a run didn't finish or didn't settle, and at a charge of +1 the whole cell rearranged. Started from the same rearrangement, the perfect supercell gains nothing that matters in PBEsol, so the rearrangement is the defect's own, and reaches too far for this cell.", "The study goes on without counting those runs of the defect, so none of the numbers below is settled. That leaves no calculated state at a charge of +3, +1 and 0, though one there may be stable. It may lie far lower, so any formation energy below may be far too high, and any charge beyond those that were calculated is a guess. As the Fermi level rises through the gap, the defect's charge goes from 0 to −1. (0/−1) isn't settled: at a charge of 0, a state that holds its hole may be missing. It isn't known whether the defect can turn positive.", "At a charge of −1, its nearest C (at first 1.09 Å away) moves about 0.25 Å inwards.", "Formation energy, not settled: 2.95 eV with the Fermi level in mid-gap (4.30 eV or less at the valence-band top and 1.35 eV at the conduction-band bottom), with a chemical potential, counted from the element at 0 K, of −0.32 eV for H, in equilibrium with elemental C and solid CH₄ from the Materials Project. By these energies the crystal can't form from H₂ at 1000 K and 1 bar (−0.71 eV for H), so, of the growths that its competing phases allow, the one that needs the least of that gas is taken, whether or not it is the best. These energies put the crystal 133 meV per atom above its competing phases of other formulas, so it is taken as level with them, which narrows the chemical potentials' range or fixes them.", "At a charge of +3, +1 and 0 at least one starting structure didn't settle, or rearranged the whole cell, and is left out. It didn't settle on every site, so a lower one may have been missed.", "These further numbers aren't settled. A state at a charge of +1 isn't counted, since the whole cell rearranged. If it is counted, then by r²SCAN+rVV10's own states, at +1 and −1, (+1/−1) lies 1.43 eV below the conduction-band bottom. The formation energy in mid-gap is then 2.60 eV, under the conditions of growth that favour the defect most. With a calculated band mass of 1.4 free-electron masses, a hydrogen-like model would bind the hole at a charge of 0 by roughly 1.4 eV, though it doesn't hold for so tight an orbit.", "The remaining notes are on the crystal's structure and ground state.", "Its volume ends 8% smaller than in the measured structure from which it began. The calculation leaves out thermal and zero-point expansion."], "on_the_method": {"known_error": "This sort of defect wasn't checked systematically, but donors' levels deeper than 0.1 eV were 0.4 eV from measured ones on average, and anion vacancies' 0.6 eV; formation energies were 0.5 eV off for Schottky and Frenkel pairs, nearly all in halides, and a like calculation of neutral oxygen vacancies was 0.8 eV off."}}, "run_times": {"this_property": ["Our DFT code, r²SCAN single point, 2 runs (60 atoms): 12 s (24 k-points) and 31 s (72 k-points) on 16 vCPUs (Intel Xeon).", "Our DFT code, r²SCAN single point with band energies, 3 runs (60 atoms): from 9 s (36 k-points, bands at 4 k-points) to 45 s (24 k-points, bands at 69 k-points) on 16 vCPUs, summing to 77 s.", "Our DFT code, HSE06 single point with band energies (60 atoms, 24 k-points, bands at 2 k-points): 2.5 min on 32 vCPUs (Intel Xeon).", "Our DFT code, r²SCAN DFPT Γ-point phonons, permittivity and Born charges with their ground state (60 atoms, 30 k-points, further k-points of its own for the field's response): 89 s on 16 vCPUs (AMD EPYC).", "pydefect, finite-size charge corrections, 6 runs: 2 to 4 s each on 4 vCPUs, summing to 15 s.", "Its runs, timed or not, include those on the perfect crystal, and any on an element, but not those behind its hull of competing phases."]}}